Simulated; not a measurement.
{"formula": "Ta2O5", "space_group": "Pmma", "property": "spin–orbit splittings at the band edges", "method": {"name": "r²SCAN with spin–orbit coupling", "program": "dft", "known_error": "In our tests on 11 semiconductors with no atom heavier than tellurium, r²SCAN's split-off energies were typically 5% under the measured ones (in Carrier and Wei, arXiv:cond-mat/0403409), while its gaps are usually too narrow, and its spin splittings have had only one test against measurement (Sakano et al., arXiv:1205.3005)."}, "notes": ["The bands, and so the gap, were made self-consistent with spin–orbit coupling, with no atom moved.", "The crystal has an inversion, which with time reversal keeps every level twofold, so no band's spins are split.", "Coordinates of k are in the reciprocal axes of the conventional cell.", "The remaining notes are on the crystal's structure and ground state.", "The gap in r²SCAN is typically 20 to 30% too narrow, by our tests."], "caution": "The crystal's structure or ground state is in some doubt; see the notes after the results.", "values": {"r²SCAN_gap_without_the_coupling_eV": 2.51, "r²SCAN_gap_with_the_coupling_eV": 2.49, "valence_top_at": "zone-boundary point k = (0, 0.5, 0)", "conduction_bottom_at": "Γ", "valence_spin_splitting_meV": 0, "valence_spin_splitting_coefficient_α_eV_Å": 0, "conduction_spin_splitting_meV": 0, "conduction_spin_splitting_coefficient_α_eV_Å": 0}, "measured": ["Measured on Ta2O5 (phase not stated): band gap 3.9 eV.", "Measured on Ta2O5 (orthorhombic): band gap 4.1 eV.", "Measured on Ta2O5 (phase not stated): band gap 4.0 eV."], "structure": {"cell": {"a": 7.337, "b": 3.841, "c": 6.178}, "sites": [["Ta", "2a", 0, 0, 0], ["Ta", "2e", 0.25, 0, 0.4677], ["O", "2b", 0, 0.5, 0], ["O", "2e", 0.25, 0, 0.1238], ["O", "2f", 0.25, 0.5, 0.4335], ["O", "4i", 0.0644, 0, 0.6871]], "relaxed_in": "r²SCAN", "starting_structure": "a calculated one from the Materials Project"}, "ground_state": {"method": "r²SCAN", "program": "dft", "energy_above_hull_meV_per_atom": 43, "magnetic_order": "none"}, "notes_on_the_results": {"notes": ["Without the coupling, neither edge is a threefold level that lies clear of the other bands, so no split-off energy is given.", "The remaining notes are on the crystal's structure and ground state.", "The crystal lies 43 meV per atom above another structure of this formula, one built by analogy with a form of Nb₂O₅, in space group C2/c.", "Another structure of this formula, one from the Materials Project in space group C2/m, lies 29 meV per atom below the crystal."]}, "run_times": {"this_property": ["r²SCAN+SOC single point with band energies (14 atoms, 48 k-points, with a search for the band edges over many further k-points): 11 s on 16 vCPUs (AMD EPYC)."]}}